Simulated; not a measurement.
{"formula": "Mg4Ag2In5", "space_group": "P2/m", "property": "surface energy and work function", "of": {"face": "(1 0 0)", "terminations": ["half a plane of In, with In at 0.33 Å and In at 0.67 Å beneath it as cut", "half a plane of In, with Mg at 1.77 Å beneath it as cut"]}, "method": {"name": "r²SCAN on a slab", "program": "dft", "known_error": "In our r²SCAN tests, work functions were 0.2 eV too low on average and up to 0.7 (37 faces of 16 crystals), and five elements' mean surface energies within 21% of measurement; compounds' are untested."}, "notes": ["The surface stress is rough: in our test on one face of a metal, it went from 0.8 to 1.9 N/m with the mesh and the thickness.", "The cut leaves half of one plane on each side, and a face that ends in a whole plane can have very different values.", "The cut breaks 22.6 Mg–In (3.06 to 3.32 Å), 11.3 In–In (3.09 to 3.49 Å) and 1.6 Ag–In (2.91 Å) bonds per nm², for the two new faces together.", "The slab's two sides differ, so its energy and stress are their means, and any pair of numbers is in the order of the terminations.", "The slab is bare and stoichiometric. A learned potential (PET-OMat) chose its cut and starting positions, from which r²SCAN relaxed it, with its middle held. A reconstruction may have been missed, and no other thickness was tried."], "values": {"mean_surface_energy_J_per_m2": 0.6, "work_function_eV": [4.13, 3.96], "mean_tensile_surface_stress_averaged_over_directions_N_per_m": 1.3, "outer_atoms_move_out_from_slab_middle_A": [{"In": -0.02}, {"In": -0.07}]}, "structure": {"cell": {"a": 7.763, "b": 3.23, "c": 9.59, "beta": 92.75}, "sites": [["Mg", "2m", 0.2714, 0, 0.577], ["Mg", "2m", 0.2986, 0, 0.1348], ["Ag", "2n", 0.4179, 0.5, 0.3655], ["In", "1b", 0, 0.5, 0], ["In", "2n", 0.043, 0.5, 0.329], ["In", "2n", 0.352, 0.5, 0.8615]], "relaxed_in": "r²SCAN", "starting_structure": "a calculated one from the Alexandria database", "slab": {"atoms": 44, "thickness_A": 15.5, "surface_cell": {"a": 3.23, "b": 19.18, "gamma": 90.0}}}, "ground_state": {"method": "r²SCAN", "program": "dft", "energy_above_hull_meV_per_atom": 0, "magnetic_order": "none"}, "notes_on_the_results": {"notes": ["Another cut of this face gives 0.58 J/m², as the mean of its two sides.", "Another cut of this face gives 0.59 J/m²."]}, "run_times": {"this_property": ["The learned potential PET-OMat, first guess at the structure, which DFT may not use (11 atoms): 10 s on 4 vCPUs (Intel Xeon).", "The learned potential PET-OMat, screening and relaxations of candidate slabs, 3 runs (at most 112 atoms): from 43 s (1 face) to 6.0 min (15 faces) on 16 vCPUs, summing to 8.1 min.", "r²SCAN relaxation in a fixed cell, 8 runs (cell with vacuum): from 24 s (22 atoms, 60 k-points, 4 steps) to 1.8 min (44 atoms, 24 k-points, 4 steps) on 16 vCPUs (AMD EPYC), summing to 6.9 min.", "r²SCAN single point, 13 runs: from 18 s (11 atoms, 833 k-points) to 98 s (22 atoms, 119 k-points, cell with vacuum) on 16 vCPUs, summing to 9.4 min.", "Together these used 6.5 vCPU-hours.", "These runs were for 8 cuts of its faces together."]}}